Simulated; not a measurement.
{"formula": "Cu3VO4", "space_group": "I-42m", "property": "orbital make-up of the electronic states", "method": {"name": "r²SCAN, with Löwdin's projections of the states", "program": "our DFT code", "known_error": "In our tests on 61 crystals, our DFT code and VASP agreed within 0.05 eV on a centre and 1 point on a share nine times in ten, but another choice of orbitals often changes a share by 10 to 60% of itself, and typically moves a centre by 0.1 eV, or by 0.3 for an early metal's d and 0.7 for a metal's p."}, "notes": ["Our DFT code projects the states on free atoms' orbitals, made orthogonal by Löwdin's method, and our own script averages over energy, so counts and shares are approximate.", "A shell's centre is the mean energy of the middle 80% of its filled states, over all its element's atoms, and its marks are the means around their 10% and 90% points. Its count includes its share of the bonds, so a formally empty shell has one too.", "What a shell has below the lowest energy that is counted, as in the 2s bands of N, O and F, is left out, so its count can be short.", "Energies are from the valence-band top, and states are counted down to −12 eV. A shell may have gaps between its marks, so its centre is a mean and needn't be a level. Weight in a distant band can pull a mark far out, and the centre too.", "The shares of the highest filled and the lowest empty state are means over any states that are degenerate with them. Those within 0.3 eV can differ, since a flatter band nearby can outweigh that state.", "The remaining notes are on the crystal's structure and ground state.", "A real form can lie above another if it is made at high pressure or temperature. DFT can also misrank two forms, as r²SCAN puts rutile above anatase, and hcp Co above bcc.", "r²SCAN binds monovalent Cu in oxides too weakly against divalent Cu and the metal, by about 0.1 eV for each Cu atom in our test against measurement. So it makes Cu₂O unstable against CuO and Cu, though the real one is stable.", "r²SCAN puts Cu's and Ag's filled d levels too high, so such a compound's gap is typically 0.8 to 1.5 eV too narrow, and can close."], "caution": "Some of these results are doubtful; see the notes after them.", "structure": {"cell": {"a": 4.534, "c": 8.929}, "sites": [["Cu", "2a", 0, 0, 0], ["Cu", "4d", 0, 0.5, 0.25], ["V", "2b", 0, 0, 0.5], ["O", "8i", 0.2242, 0.2242, 0.3866]], "relaxed_in": "r²SCAN", "starting_structure": "a calculated one from the Materials Project"}, "values": {"filled_shells": {"Cu 3d": {"electrons_per_atom": 9.7, "centre_eV": -1.27, "lower_mark_eV": -3.4, "upper_mark_eV": -0.4}, "V 3d": {"electrons_per_atom": 3.1, "centre_eV": -4.77, "lower_mark_eV": -7.1, "upper_mark_eV": -0.8}, "O 2p": {"electrons_per_atom": 5.0, "centre_eV": -5.84, "lower_mark_eV": -7.0, "upper_mark_eV": -3.0}}, "shares_within_0.3_eV_of_the_valence_band_top_percent": {"Cu 3d": 75, "O 2p": 21, "V 3d": 2, "the rest": 2}, "shares_within_0.3_eV_of_the_conduction_band_bottom_percent": {"O 2p": 4, "V 3d": 4, "Cu 3d": 1, "the rest": 90}, "shares_of_the_highest_filled_state_percent": {"Cu 3d": 74, "O 2p": 24, "the rest": 1}, "shares_of_the_lowest_empty_state_percent": {"O 2p": 4, "the rest": 96}}, "ground_state": {"method": "r²SCAN", "program": "our DFT code", "energy_above_hull_meV_per_atom": 53, "magnetic_order": "none"}, "notes_on_the_results": {"notes": ["The rest of the states lies in shells that aren't named, such as most elements' outer s, or in no orbital, as between the atoms. At the conduction-band bottom it is so large that the named shells are a poor description. Most metals' empty p shells aren't projected on, so their neighbours' counts and shares take in part of that weight.", "The remaining notes are on the crystal's structure and ground state.", "Another structure of this formula, one built by analogy with a form of Ag₃VO₄, in space group C2/c, lies 24 meV per atom below the crystal."]}, "run_times": {"this_property": ["Our DFT code, r²SCAN single point with density of states (8 atoms, 7×7×7 k-mesh, 14×14×14 k-mesh for the density of states): 15 s on 16 vCPUs (AMD EPYC)."]}}